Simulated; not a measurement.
{"film": "amorphous In–Ga oxide (In:Ga = 1:2)", "defect": "an oxygen vacancy", "method": "Plane-wave PAW DFT in VASP 6.6.1, with the potentials In_d, Ga_d_GW, Zn, O and H, at 450 eV, in a periodic amorphous cell of about 72 metal atoms, made self-consistent at the one k-point (¼, ¼, ¼). Each run begins with a rough one in PBEsol, which in a charged cell gives a BRMIX warning, as it starts from neutral atoms. Every run is a single point at a structure that r²SCAN relaxed in our DFT code, in a cell that a learned potential had quenched. A defect's structure is a minimum from a search about one site. It needn't be the lowest there, nor its charge the stable one. The cell has one defect for about 100 O, and a uniform background cancels any charge. Its O are matched to the perfect film's by the least movement, which also names any vacant site, and a distance from the defect is from the nearest of that site and its H. r²SCAN and LAK are meta-GGAs, and HSE06 is a screened hybrid. A quadrupole coupling, as NMR sees it, is C_Q = eQV_zz/h, where V_zz is the largest principal value in size of the electric field gradient at the nucleus, with the atoms at rest and no spin. η is that tensor's asymmetry, from 0 to 1, and near 1 the sign of C_Q means little. Q is 2.85783 for ²H, −25.58 for ¹⁷O, 772 for ¹¹⁵In, 107 for ⁷¹Ga and 122 for ⁶⁷Zn, in mb (Pyykkö, Mol. Phys. 116, 1328, 2018), the last good to 8%. The cores are frozen, so their polarisation is left out. The atoms described are any H, any hydroxyl's O, the nearest metal to any H on metal and, where electrons are trapped, the nearby metal or pair of metals whose spheres gain most s electrons in r²SCAN. Beside an H, those must also match the metals that hold the electrons in our DFT code. If that leaves no O or no metal, the most changed one is added, which is that within 4 Å whose 1s level the defect moves most, up or down. In, Ga and Zn count as bonded to O within 2.65, 2.35 and 2.5 Å, and to H within 2.45, 2.2 and 2.25, and H to O within 1.3.", "film's_making": "The film is modelled by 8 cubic, periodic and stoichiometric cells of 180 atoms, with no surface and no hydrogen of their own. A learned potential cooled each from a melt, at 10 K/ps from 1,900 to 700 K, at no pressure. r²SCAN relaxed the cells to zero pressure, though a cube keeps a shear stress of about 1 GPa, and aged them: it put a vacancy (neutral, and +2) or a proton at each O, or a hydride beside each metal atom, relaxed, undid that and relaxed again, and kept any form that was over 0.04 eV lower with no O–O or metal–metal bond. A wider search can still find lower ones. A sputtered or ALD film isn't made so, and its structure may differ.", "known_errors": "Against PySCF's r²SCAN with all electrons in 11 small molecules, the gradients at In, Ga and Zn were on average 10 to 12% too small with the usual potentials, and 2 to 4% with semicore ones, which free the next s and p shells. With either they were about 4% too small at O, and 3% too large at H. In four cells of amorphous InGaZnO₄, semicore potentials raised In's by 10%, Ga's by 9% and Zn's by 4%. No value here is corrected for that. In five defects' cells with the usual potentials, a cutoff of 600 eV or four k-points moved an element's in r²SCAN by under 1% on average. No larger cell was tried, and no second code has repeated a film.", "lab_check": "Against seven measured couplings of Zn, Ga and O in crystalline oxides and hydroxides, r²SCAN's median miss was 20%, which misses our bar of 15%, LAK's 20% and HSE06's 18%. r²SCAN's were 20 to 26% too small at three Ga, 43% at the one Zn, and up to 17% too large at three O. With semicore potentials, which we tried afterwards, its median miss was 18%. We found none at In or H, or in a film.", "series": "Quadrupole couplings: oxygen vacancies in amorphous In–Ga oxide (In:Ga = 1:2)", "cell": {"name": "cell 2, site 164", "atoms_with_no_defect": "In24 Ga48 O108", "side_Å": 13.1, "film's_density_g/cm³": 5.82}, "charge": "0", "metals_about_the_vacant_site_in_the_perfect_film": "In2Ga", "atoms_within_4_Å_of_the_defect_or_described_below,_by_their_numbers_in_this_cell,_xyz_in_Å": "the vacant site: 0.00 0.00 0.00; Ga 46: 1.35 -0.65 0.63; In 1: -1.09 -1.53 -0.31; O 164: -2.26 0.54 -0.03; In 7: -0.92 2.24 0.10; O 97: 0.99 -0.53 2.49; O 163: 1.76 -0.13 -2.26; O 102: 2.78 0.54 0.43; Ga 35: 0.20 0.65 -2.95; O 171: -0.26 2.26 -2.07; O 144: -1.43 -0.12 -2.82; O 167: 2.41 -2.12 -0.14; O 84: 1.05 3.14 0.06; O 157: 0.18 -2.55 -2.19; Ga 69: 1.93 -2.03 -1.94; O 178: -1.59 2.12 2.17; O 166: -1.63 -2.84 1.29; O 78: -2.26 -0.27 2.82; In 21: -0.53 0.68 3.54; O 134: -2.96 -1.72 -1.23; Ga 24: -3.22 0.92 1.61; Ga 68: -3.24 0.10 -1.82; Ga 25: 2.99 2.45 0.27", "nuclei": [{"nucleus": "¹⁷O of atom 78", "is": "the most changed O within 4 Å", "neighbours_(and_how_many_O_each_metal_has)": "Ga at 1.95 Å (5 O), In at 2.10 Å (6 O), In at 2.11 Å (6 O)", "from_the_defect_Å": 3.62, "in_the_perfect_film": "Ga at 2.11 Å (5 O), In at 2.18 Å (6 O), In at 2.18 Å (6 O), In at 2.31 Å (5 O)", "moved_from_there_Å": 0.46, "in_the_perfect_film_in_r²SCAN": {"C_Q_MHz": -2.26, "η": 0.86}, "C_Q_MHz": {"r²SCAN": 5.17, "LAK": 4.78, "HSE06": 5.44}, "η": {"r²SCAN": 0.35, "LAK": 0.38, "HSE06": 0.33}}, {"nucleus": "¹¹⁵In of atom 1", "is": "a metal with a share of the trapped electrons", "neighbours": "O at 2.10, 2.14, 2.39 and 2.49 Å; nearest metal Ga at 2.75 Å", "from_the_defect_Å": 1.9, "in_the_perfect_film": "O at 2.06, 2.11, 2.12, 2.14 and 2.31 Å; nearest metal Ga at 3.08 Å", "moved_from_there_Å": 0.89, "s_electrons_gained_in_r²SCAN": 0.1, "in_the_perfect_film_in_r²SCAN": {"C_Q_MHz": 309, "η": 0.62}, "C_Q_MHz": {"r²SCAN": -363, "LAK": -374, "HSE06": -387}, "η": {"r²SCAN": 0.71, "LAK": 0.69, "HSE06": 0.71}}, {"nucleus": "⁷¹Ga of atom 46", "is": "a metal with a share of the trapped electrons", "neighbours": "O at 1.87, 1.90 and 1.97 Å; nearest metal In at 2.75 Å", "from_the_defect_Å": 1.62, "in_the_perfect_film": "O at 1.82, 1.84, 1.85 and 1.90 Å; nearest metal Ga at 3.07 Å", "moved_from_there_Å": 0.3, "s_electrons_gained_in_r²SCAN": 0.09, "in_the_perfect_film_in_r²SCAN": {"C_Q_MHz": -13.0, "η": 0.84}, "C_Q_MHz": {"r²SCAN": 22.7, "LAK": 23.2, "HSE06": 23.3}, "η": {"r²SCAN": 0.62, "LAK": 0.7, "HSE06": 0.63}}], "other_atoms_within_4_Å": {"columns": "the atom (and its neighbours), its distance from the defect in Å, C_Q in MHz in the perfect film in r²SCAN, the same here in r²SCAN, LAK and HSE06, and η here in r²SCAN", "rows": ["O 164 (In2Ga2) 2.32 2.40 3.36 3.26 3.53 0.27", "In 7 (5 O, was 6 O) 2.43 138 -129 -127 -139 0.12", "O 97 (In2Ga) 2.73 5.89 6.42 5.95 6.71 0.12", "O 163 (Ga3) 2.87 6.68 6.26 5.95 6.44 0.19", "O 102 (Ga3) 2.87 6.26 6.38 6.03 6.54 0.12", "Ga 35 (4 O) 3.02 -16.3 -14.6 -14.6 -15.2 0.64", "O 171 (In2Ga2) 3.08 -2.55 -2.09 -1.97 -2.16 0.33", "O 144 (InGa2) 3.16 5.09 4.87 4.59 5.06 0.45", "O 167 (InGa2) 3.21 6.43 5.85 5.53 6.04 0.42", "O 84 (In2Ga2) 3.32 1.89 2.41 2.29 2.48 0.76", "O 157 (InGa2) 3.37 -5.28 5.47 5.16 5.63 0.78", "Ga 69 (4 O) 3.41 -15.5 16.3 16.5 17.2 0.41", "O 178 (In3Ga) 3.43 2.16 -2.25 2.18 -2.34 0.98", "O 166 (In2Ga) 3.52 -4.53 4.90 4.43 5.16 0.70", "In 21 (6 O) 3.64 170 138 134 146 0.55", "O 134 (In2Ga, was In2Ga2) 3.64 -3.52 5.14 4.91 5.32 0.46", "Ga 24 (5 O) 3.71 20.6 26.5 26.7 27.3 0.09", "Ga 68 (6 O) 3.72 -16.1 -22.5 -22.8 -23.3 0.47", "Ga 25 (5 O) 3.87 -15.5 -15.6 -15.8 -16.3 0.89"]}, "run_times": ["r²SCAN ground state, with core levels and field gradients, in VASP, 2 runs (179 to 180 atoms): 780 to 793 s each on 16 vCPUs (AMD EPYC, Intel Xeon).", "LAK ground state, with core levels and field gradients, in VASP (179 atoms): 1,026 s on 16 vCPUs (AMD EPYC).", "HSE06 ground state, with core levels and field gradients, in VASP (179 atoms): 3,847 s on 16 vCPUs (Intel Xeon)."]}